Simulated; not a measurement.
{"formula": "Rb2KZnBr5", "space_group": "I4/mcm", "property": "relaxed structure and formation energy", "method": {"name": "r²SCAN+rVV10", "program": "dft"}, "notes": ["A learned potential took the relaxation's first steps, and DFT finished it. No distortion of lower symmetry was looked for, except any that an order of spins or orbitals brings, so the crystal may be unstable against one.", "The hull is built from a list of measured and predicted phases of these elements, in the same method. Most of those were relaxed by a learned potential and then loosely by DFT, which in a few left the potential's cell as it was.", "A label such as Br1 counts that element's sites, in the structure's order.", "The formation energy is relative to bcc Rb, bcc K, hcp Zn and solid Br₂.", "Our list of phases has no other structure of this formula, so none was compared.", "The gap of a halide in r²SCAN+rVV10 is typically 25 to 35% too narrow, by our tests."], "values": {"formation_energy_eV_per_atom": -1.687, "energy_above_hull_meV_per_atom": 18, "cohesive_energy_eV_per_atom": 2.98, "band_gap_eV": 4.15, "gap_is_direct": false, "least_direct_gap_eV": 4.25, "density_g_per_cm3": 3.75, "volume_Å3_per_atom": 33.17, "magnetic_order": "none", "dimensions_of_bonding": 3, "is_polar": false, "nearest_neighbours_Å": {"Zn–Br": 2.39, "Rb–Br": 3.35, "K–Br": 3.69}, "neighbours": {"Rb": "8 Br (2 at 3.35, 2 at 3.40 and 4 at 3.56 Å)", "K": "10 Br (2 at 3.69 and 8 at 3.71 Å)", "Zn": "4 Br at 2.39 Å [ZnBr₄ tetrahedron]", "Br1": "4 Rb at 3.40 Å and 2 K at 3.69 Å", "Br2": "1 Zn at 2.39 Å, 3 Rb (1 at 3.35 and 2 at 3.56 Å) and 2 K at 3.71 Å"}, "shortest_distances_of_other_pairs_Å": {"Rb–Rb": 3.94}, "lowest_mixture_of_other_formulas": [{"formula": "Rb2ZnBr4", "space_group": "P2_1/m", "share_of_atoms": 0.778, "formation_energy_eV_per_atom": -1.627, "structure_is_by_analogy": true}, {"formula": "KBr", "space_group": "Fm-3m", "share_of_atoms": 0.222, "formation_energy_eV_per_atom": -1.979, "structure_is_from": "the Materials Project"}], "energy_above_that_mixture_meV_per_atom": 18}, "structure": {"cell": {"a": 8.993, "c": 14.765}, "sites": [["Rb", "8h", 0.1548, 0.6548, 0], ["K", "4a", 0, 0, 0.25], ["Zn", "4b", 0, 0.5, 0.25], ["Br", "4c", 0, 0, 0], ["Br", "16l", 0.1508, 0.6508, 0.3471]], "relaxed_in": "r²SCAN+rVV10", "before_relaxation": {"source": "a calculated one from the Alexandria database", "space_group": "I4/mcm", "cell": {"a": 9.41, "c": 14.98}, "sites": [["Rb", "8h", 0.1609, 0.6609, 0], ["K", "4a", 0, 0, 0.25], ["Zn", "4b", 0, 0.5, 0.25], ["Br", "4c", 0, 0, 0], ["Br", "16l", 0.1458, 0.6458, 0.3473]]}}, "notes_on_the_results": {"notes": ["No moments survive from a start with parallel spins.", "The band gap is indirect, from the zone-boundary point k = (0, 0, 1) to Γ. The least direct gap lies at Γ. Here k is in the reciprocal axes of the conventional cell."], "on_the_method": {"known_error": "On compounds with a large volume per atom in our tests, it missed measured formation enthalpies by 0.06 eV per atom and volumes by 1.7% on average. Its competing phases and elements may have used any of our builds. Put on one zero, their energies agreed within 0.13 meV per atom in nine of ten, but about one magnetic run in fifty ended in another state."}}, "run_times": {"relaxation_and_ground_state": ["The learned potential PET-MAD, first guess at the structure, which DFT may not use (18 atoms): 11 s on 4 vCPUs (Intel Xeon).", "r²SCAN+rVV10 single point (18 atoms, 16 k-points, spin-polarised): 18 s on 4 vCPUs (Intel Xeon).", "r²SCAN+rVV10 relaxation, 2 runs (18 atoms): 6 s (75 k-points, 2 steps) and 17 s (16 k-points, 6 steps) on 16 vCPUs (Intel Xeon).", "r²SCAN+rVV10 single point with band energies, 2 runs (18 atoms, 16 k-points): 9 s (bands at 37 k-points) and 10 s (bands at 12 k-points) on 16 vCPUs (Intel Xeon).", "r²SCAN+rVV10 single point with band energies (18 atoms, 16 k-points, bands at 6 k-points): 25 s on 4 vCPUs (Intel Xeon).", "Together these used 15 vCPU-minutes."]}}